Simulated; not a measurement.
{"formula": "FeB2O4", "space_group": "P-1", "property": "electric field gradients and quadrupole couplings", "method": {"name": "r²SCAN+U (U = 2.5 eV on Fe)", "program": "dft", "known_error": "In our tests on 74 crystals, none a known magnet or with a U, 83 quadrupole couplings lay typically 10% from the measured ones, but small ones can be far off, and in four salts with nearly degenerate d orbitals Fe's Mössbauer splittings were mostly 1.6 to 3 times too large."}, "notes": ["The gradients are for atoms at rest. Vzz is the tensor's principal value of largest size. A coupling is the size of eQVzz/h, for the isotope's tabulated quadrupole moment Q (Stone, IAEA, INDC(NDS)-0833, 2021). A site's number counts its element's sites in the structure's order.", "The gradients are those of the magnetic state, whose order, uneven filling of the orbitals or slight distortion can give a site a gradient or an asymmetry that the structure's symmetry forbids. Where it makes a site's atoms differ, the largest is given. An NQR line leaves out the hyperfine field of that order, which would split it.", "The remaining notes are on the crystal's structure and ground state.", "In our tests on oxides, the gap in r²SCAN with a U missed measured ones by 0.5 eV on average, and was about as often too wide as too narrow.", "r²SCAN+U can choose the wrong magnetic order, or give one to a crystal that really has none."], "caution": "Some of these results are doubtful; see the notes after them.", "values": {"sites": {"Fe": {"Vzz_1e21_V_per_m2": 17.3, "asymmetry": 0.39}, "B1": {"Vzz_1e21_V_per_m2": -0.52, "asymmetry": 0.71, "Vzz_axis": "at 30° to its shortest bond (to O)", "isotope": "11B", "quadrupole_coupling_size_MHz": 0.507, "highest_NQR_line_MHz": 0.274}, "B2": {"Vzz_1e21_V_per_m2": -0.63, "asymmetry": 0.72, "Vzz_axis": "at 32° to its shortest bond (to O)", "isotope": "11B", "quadrupole_coupling_size_MHz": 0.621, "highest_NQR_line_MHz": 0.337}, "O1": {"Vzz_1e21_V_per_m2": -8.11, "asymmetry": 0.05, "isotope": "17O", "quadrupole_coupling_size_MHz": 5.02, "highest_NQR_line_MHz": 1.5}, "O2": {"Vzz_1e21_V_per_m2": -10.1, "asymmetry": 0.82, "isotope": "17O", "quadrupole_coupling_size_MHz": 6.23, "highest_NQR_line_MHz": 1.7}, "O3": {"Vzz_1e21_V_per_m2": -9.7, "asymmetry": 0.89, "isotope": "17O", "quadrupole_coupling_size_MHz": 6.0, "highest_NQR_line_MHz": 1.62}, "O4": {"Vzz_1e21_V_per_m2": -7.88, "asymmetry": 0.1, "isotope": "17O", "quadrupole_coupling_size_MHz": 4.88, "highest_NQR_line_MHz": 1.46}}}, "structure": {"cell": {"a": 4.434, "b": 5.5, "c": 5.657, "alpha": 120.13, "beta": 89.89, "gamma": 105.55}, "sites": [["Fe", "2i", 0.255, 0.5054, 0.1626], ["B", "2i", 0.121, 0.1231, 0.4184], ["B", "2i", 0.3775, 0.8759, 0.797], ["O", "2i", 0.0215, 0.2059, 0.6975], ["O", "2i", 0.0374, 0.7812, 0.728], ["O", "2i", 0.462, 0.2177, 0.4403], ["O", "2i", 0.4789, 0.7933, -0.0043]], "relaxed_in": "r²SCAN+U (U = 2.5 eV on Fe)", "starting_structure": "a calculated one from the Materials Project"}, "ground_state": {"method": "r²SCAN+U", "program": "dft", "energy_above_hull_meV_per_atom": 17, "magnetic_order": "antiferromagnetic"}, "notes_on_the_results": {"notes": ["By Löwdin's projections, B1's p orbital along the axis of Vzz holds 0.61 electrons, and the two across it 0.57 each on average; B2's p orbital along the axis of Vzz holds 0.62 electrons, and the two across it 0.57 each on average. These counts move charge from anions to cations, so they compare only between sites with like neighbours, and to about 0.03 electron. In our tests an imbalance of under 0.2 electron followed the gradient poorly.", "Where the asymmetry is near 1, Vzz's sign and axis say little.", "The remaining notes are on the crystal's structure and ground state.", "The electrons with a U may settle in several states, and this is the lowest that a search found in this cell."]}, "run_times": {"this_property": ["r²SCAN+U single point with electric field gradients (28 atoms, 192 k-points, spin-polarised): 60 s on 16 vCPUs (AMD EPYC).", "r²SCAN+U single point (28 atoms, 192 k-points, spin-polarised): 96 s on 16 vCPUs (AMD EPYC).", "Together these used 42 vCPU-minutes."]}}